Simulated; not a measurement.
{"formula": "PbOsF6", "space_group": "P-1", "property": "Bader charges", "method": {"name": "r²SCAN, with Bader's analysis of the density", "program": "our DFT code", "known_error": "In our tests on over 100 crystals, our DFT code's and VASP's mean charges of an element differed by 0.01 e in the median, and by about 0.3 e at most, in perchlorates, where our DFT code's match a calculation with all the electrons."}, "notes": ["A Bader charge is not an oxidation state: in a salt it's usually smaller, and in an alloy it also counts how the atoms share the space.", "Our own script averages the atoms' charges, and gives any maximum of the density on a bond between two like atoms of a non-metal or metalloid to those atoms.", "The values leave out spin–orbit coupling.", "The remaining notes are on the crystal's structure and ground state.", "The magnetic orders were compared without spin–orbit coupling, which is strong on Os, and can change which is lowest.", "r²SCAN can choose the wrong magnetic order, or give one to a crystal that really has none."], "caution": "The crystal's structure or ground state is in some doubt; see the notes after the results.", "values": {"mean_charges_e": {"Pb": 1.68, "Os": 2.36, "F": -0.67}, "mean_basin_volumes_Å3": {"Pb": 21.8, "Os": 12.1, "F": 15.1}}, "structure": {"cell": {"a": 4.661, "b": 5.591, "c": 5.705, "alpha": 96.56, "beta": 106.9, "gamma": 113.24}, "sites": [["Pb", "1a", 0, 0, 0], ["Os", "1g", 0, 0.5, 0.5], ["F", "2i", 0.1011, 0.2573, 0.6796], ["F", "2i", 0.2348, 0.4641, 0.2739], ["F", "2i", 0.3664, 0.8243, 0.7654]], "relaxed_in": "r²SCAN", "starting_structure": "a calculated one, made by putting other elements into a structure from the Materials Project or the Crystallography Open Database and relaxing it with the learned potential PET-OMat"}, "ground_state": {"method": "r²SCAN", "program": "our DFT code", "energy_above_hull_meV_per_atom": 76, "magnetic_order": "antiferromagnetic", "kind_of_order_is_decided_in_this_method": false}, "notes_on_the_results": {"notes": ["The remaining notes are on the crystal's structure and ground state.", "The crystal's relaxation began in space group R-3 with 8 atoms in the primitive cell, and didn't keep that symmetry.", "The magnetic order is undecided, since the lowest states are too close to rank with confidence.", "Without a U, the gap in r²SCAN of a compound with moments on an open d shell can be several times too narrow."]}, "run_times": {"this_property": ["Our DFT code, r²SCAN single point with Bader charges (16 atoms, 168 k-points, spin-polarised): 29 s on 16 vCPUs (Intel Xeon)."]}}